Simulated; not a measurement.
{"formula": "C14H12ClN3OS", "space_group": "P-1", "property": "relaxed structure and formation energy", "method": {"name": "r²SCAN+rVV10", "program": "dft", "known_error": "On molecular and organic crystals with hydrogen in our tests, none with a Hubbard U, it put 14 formation energies 0.1 eV per atom below their measured enthalpies, and made volumes 5% too small, on average. Its competing phases and elements may have used any of our builds. Put on one zero, their energies agreed within 0.13 meV per atom in nine of ten, but about one magnetic run in fifty ended in another state."}, "notes": ["The hull is built from a list of measured and predicted phases of these elements, in the same method. Most of those were relaxed by a learned potential and then loosely by DFT, which in a few left the potential's cell as it was.", "The formation energy leaves out zero-point energy, which matters with so much hydrogen, and in our tests those of compounds rich in N–H bonds lay 0.06 to 0.19 eV per atom below their measured enthalpies.", "The cohesive energy is relative to free atoms, and not to free molecules.", "An organic compound can lie far above the hull and still keep, since its bonds change only over high barriers.", "The groups are judged by their atoms' distances, and leave out bonds to metals.", "A label such as C1 counts that element's sites, in the structure's order.", "The formation energy is relative to graphite, H₂ molecules, O₂ molecules, N₂ molecules, orthorhombic S₈ and Cl₂ molecules.", "Our list of phases has no other structure of this formula, so none was compared.", "In a crystal of molecules, the gap in r²SCAN+rVV10 was typically 35 to 45% narrower than by G₀W₀ in our tests."], "structure": {"cell": {"a": 8.138, "b": 8.899, "c": 9.889, "alpha": 80.49, "beta": 65.38, "gamma": 85.59}, "sites": [["C", "2i", 0, 0.3399, 0.176], ["C", "2i", 0.0053, 0.7116, 0.9465], ["C", "2i", 0.0951, 0.7426, 0.6821], ["C", "2i", 0.1015, 0.8419, 0.9256], ["C", "2i", 0.1393, 0.7568, 0.4134], ["C", "2i", 0.1879, 0.92, 0.7809], ["C", "2i", 0.2727, 0.9988, 0.2473], ["C", "2i", 0.2851, 0.0653, 0.7531], ["C", "2i", 0.3036, 0.1981, 0.3914], ["C", "2i", 0.3458, 0.1434, 0.2562], ["C", "2i", 0.3729, 0.3351, 0.3928], ["C", "2i", 0.461, 0.2271, 0.1213], ["C", "2i", 0.4651, 0.638, 0.8785], ["C", "2i", 0.4885, 0.4153, 0.2573], ["H", "2i", 0.0662, 0.3496, 0.9416], ["H", "2i", 0.0337, 0.5841, 0.5814], ["H", "2i", 0.0766, 0.4391, 0.164], ["H", "2i", 0.1126, 0.8816, 0.0192], ["H", "2i", 0.1971, 0.1618, 0.7418], ["H", "2i", 0.2122, 0.1375, 0.4978], ["H", "2i", 0.2338, 0.9254, 0.4716], ["H", "2i", 0.3184, 0.075, 0.8473], ["H", "2i", 0.3369, 0.3794, 0.4972], ["H", "2i", 0.3715, 0.5758, 0.9827], ["H", "2i", 0.4075, 0.0732, 0.6488], ["H", "2i", 0.497, 0.1834, 0.0166], ["O", "2i", 0.2677, 0.9734, 0.1321], ["N", "2i", 0.094, 0.6879, 0.5575], ["N", "2i", 0.1852, 0.8696, 0.661], ["N", "2i", 0.2148, 0.8973, 0.3813], ["S", "2i", 0.0961, 0.6675, 0.2955], ["Cl", "2i", 0.4243, 0.413, 0.7421]], "relaxed_in": "r²SCAN+rVV10", "before_relaxation": {"source": "a measured one from the Crystallography Open Database", "space_group": "P-1", "cell": {"a": 8.255, "b": 9.03, "c": 9.957, "alpha": 80.81, "beta": 66.55, "gamma": 87.27}, "sites": [["C", "2i", 0.001, 0.3375, 0.1787], ["C", "2i", 0.0075, 0.7098, 0.9435], ["C", "2i", 0.0933, 0.7424, 0.6828], ["C", "2i", 0.1013, 0.8402, 0.9245], ["C", "2i", 0.1356, 0.7562, 0.415], ["C", "2i", 0.1844, 0.9194, 0.7823], ["C", "2i", 0.2722, 0.9939, 0.2503], ["C", "2i", 0.2841, 0.064, 0.7553], ["C", "2i", 0.3013, 0.197, 0.3893], ["C", "2i", 0.3442, 0.1403, 0.2593], ["C", "2i", 0.3741, 0.3336, 0.389], ["C", "2i", 0.4568, 0.2223, 0.1243], ["C", "2i", 0.4686, 0.6427, 0.876], ["C", "2i", 0.4878, 0.4122, 0.255], ["H", "2i", 0.0503, 0.3463, 0.9606], ["H", "2i", 0.0538, 0.596, 0.576], ["H", "2i", 0.0701, 0.4232, 0.1679], ["H", "2i", 0.1087, 0.8749, 0.0071], ["H", "2i", 0.2154, 0.1485, 0.7327], ["H", "2i", 0.2217, 0.1428, 0.4799], ["H", "2i", 0.227, 0.9275, 0.4582], ["H", "2i", 0.3035, 0.0751, 0.8441], ["H", "2i", 0.3463, 0.372, 0.4789], ["H", "2i", 0.3878, 0.5888, 0.9661], ["H", "2i", 0.3982, 0.0625, 0.6715], ["H", "2i", 0.4817, 0.1859, 0.0338], ["O", "2i", 0.2666, 0.9669, 0.1377], ["N", "2i", 0.091, 0.6896, 0.5583], ["N", "2i", 0.1838, 0.8694, 0.662], ["N", "2i", 0.2131, 0.896, 0.3842], ["S", "2i", 0.0932, 0.6673, 0.2993], ["Cl", "2i", 0.424, 0.4169, 0.7452]]}}, "values": {"formation_energy_eV_per_atom": -0.106, "energy_above_hull_meV_per_atom": 232, "cohesive_energy_eV_per_atom": 5.03, "band_gap_eV": 2.47, "gap_is_direct": false, "least_direct_gap_eV": 2.49, "density_g_per_cm3": 1.58, "volume_Å3_per_atom": 10.03, "magnetic_order": "none", "covalent_groups_of_non_metals_per_formula_unit": {"C14H12ClN3OS": 1}, "dimensions_of_bonding": 0, "is_polar": false, "nearest_neighbours_Å": {"H–N": 1.03, "C–H": 1.08, "C–O": 1.21, "C–N": 1.33, "C–C": 1.38, "C–S": 1.67, "C–Cl": 1.73}, "neighbours": {"C1, C2, C4, C9, C11, C12 and C13": "1 H at 1.08 Å and 2 C at 1.38 to 1.40 Å (C–C–C 118 to 121°)", "C3": "2 N at 1.33 and 1.40 Å and 1 C at 1.40 Å", "C5": "2 N at 1.36 and 1.37 Å (114° apart) and 1 S at 1.67 Å", "C6": "1 N at 1.34 Å and 2 C at 1.39 and 1.49 Å", "C7": "1 O at 1.21 Å, 1 N at 1.39 Å and 1 C at 1.49 Å", "C8": "3 H (2 at 1.09 and 1 at 1.10 Å) and 1 C at 1.49 Å", "C10": "3 C (2 at 1.40 and 1 at 1.49 Å)", "C14": "2 C at 1.39 Å (122° apart) and 1 Cl at 1.73 Å", "H1, H3, H4, H5, H6, H8, H9, H10, H11 and H12": "1 C at 1.08 to 1.10 Å", "H2": "1 N at 1.03 Å, facing 1 S at 2.45 Å (N–H···S 163°)", "H7": "1 N at 1.04 Å, facing 1 N at 1.74 Å (N–H···N 144°)", "O": "1 C at 1.21 Å", "N1 and N3": "1 H at 1.03 to 1.04 Å and 2 C at 1.36 to 1.40 Å (C–N–C 129 to 131°)", "N2": "2 C at 1.33 and 1.34 Å (119° apart)", "S": "1 C at 1.67 Å", "Cl": "1 C at 1.73 Å"}, "lowest_mixture_of_other_formulas": [{"formula": "C", "share_of_atoms": 0.438}, {"formula": "(NH4)2S", "space_group": "Fm-3m", "share_of_atoms": 0.258, "formation_energy_eV_per_atom": -0.377, "structure_is_from": "OQMD"}, {"formula": "NH4Cl", "space_group": "P-43m", "share_of_atoms": 0.188, "formation_energy_eV_per_atom": -0.706, "structure_is_from": "the Materials Project"}, {"formula": "(NH4)2SO4", "space_group": "Pna2_1", "share_of_atoms": 0.117, "formation_energy_eV_per_atom": -0.92, "structure_is_from": "the Materials Project"}], "energy_above_that_mixture_meV_per_atom": 232}, "measured": ["Measured at 120 K: a = 8.255 Å, b = 9.030 Å, c = 9.957 Å, α = 80.81°, β = 66.55° and γ = 87.27° (Binzet et al., Acta Crystallographica E, 2009; COD 2220518). The relaxed volume is 4.5% smaller. In the measured cell, the relaxed fractional coordinates put every atom but H within 0.08 Å of its measured place, and every H within 0.22 Å. A measured place of H is often rough, above all where it was found with X-rays, which hardly see H and put it too near the atom that it is bonded to."], "notes_on_the_results": {"notes": ["DFT reaches this structure both by itself and after a learned potential has taken the relaxation's first steps. No distortion of lower symmetry was looked for, except any that an order of spins or orbitals brings, so the crystal may be unstable against one.", "The strongest bonds, judged by their lengths, form separate C₁₄H₁₂ON₃SCl groups, and the shortest contact between those is H–O at 2.27 Å. Between atoms other than H it is C–N at 3.17 Å.", "No moments survive from a start with parallel spins.", "The band gap is indirect, from Γ to a point near k = (0.26, −0.32, 0.58). The least direct gap lies at a point near k = (−0.2, 0.25, 0.42). Here k is in the reciprocal axes of the conventional cell."]}, "run_times": {"relaxation_and_ground_state": ["The learned potential PET-MAD, first guess at the structure, which DFT may not use (64 atoms): 46 s on 4 vCPUs (Intel Xeon).", "r²SCAN+rVV10 single point, 2 runs (64 atoms, 18 k-points, spin-polarised): 17 to 20 s each on 16 vCPUs (AMD EPYC).", "r²SCAN+rVV10 relaxation, 5 runs (64 atoms): from 10 s (18 k-points, 2 steps) to 53 s (18 k-points, 17 steps) on 16 vCPUs (AMD EPYC), summing to 2.3 min.", "r²SCAN+rVV10 single point with band energies, 3 runs (64 atoms, 18 k-points): from 14 s (bands at 30 k-points) to 28 s (bands at 97 k-points) on 16 vCPUs (AMD EPYC), summing to 60 s.", "Together these used 65 vCPU-minutes."]}}